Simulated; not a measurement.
{"formula": "NiInCr4Se8", "space_group": "F-43m", "property": "phonon spectrum", "method": {"name": "harmonic phonons by finite displacements in r²SCAN", "program": "The DFT code for the forces and phonopy 4.13 for the interpolation, with our own scripts for the force constants and sums", "known_error": "In our tests of r²SCAN on magnetic insulators, mostly with a U, the highest optical frequency at Γ, without any longitudinal shift, was typically 1% from the measured one and at worst 35% (17 crystals), and the entropy, which lacks the spins' part, up to 22% too low (4)."}, "notes": ["The force constants are from frozen waves at 4 distinct wavevectors, on a superlattice that is at least 14 Å across.", "Its magnetic state has less symmetry than its space group, as has any distortion that comes with it, which can split modes, and where it makes two kinds of one named point, the softer is listed.", "The sums over the modes are given whether or not the crystal survives to each temperature, and leave out anharmonicity, thermal expansion and the spins' part.", "An instability between the calculated wavevectors could be missed, as could a weak one to a uniform strain.", "The Debye temperature is that of a Debye spectrum with the same mean frequency, and can lie far from the usual one, which rests on the sound waves.", "The dispersion's lines are in the reciprocal axes of the conventional cell, and run from Γ up to the wave that doubles the primitive cell. A point with * is interpolated, which is least sure for the lowest branches, and can make a real mode imaginary. The moments make some equivalent directions unlike. Each line is only one of those, and its indices don't say which. Without the LO–TO splitting, its longitudinal modes may be too low at ζ = 0, and any interpolated point is less sure.", "The remaining notes are on the crystal's structure and ground state.", "r²SCAN's large moments can open a gap in a chalcogenide or pnictide of Fe, Co or Ni that is really a metal, as FeSe is, though a real gap may also be over twice as wide.", "r²SCAN can choose the wrong magnetic order, or give one to a crystal that really has none."], "caution": "Some of these results are doubtful; see the notes after them.", "structure": {"cell": {"a": 10.596}, "sites": [["Ni", "4a", 0, 0, 0], ["In", "4c", 0.25, 0.25, 0.25], ["Cr", "16e", 0.6304, 0.6304, 0.6304], ["Se", "16e", 0.3895, 0.3895, 0.3895], ["Se", "16e", 0.8693, 0.8693, 0.8693]], "relaxed_in": "r²SCAN", "starting_structure": "a calculated one, made by putting other elements into a structure from the Materials Project or the Crystallography Open Database and relaxing it with the learned potential PET-OMat"}, "values": {"has_imaginary_modes": false, "highest_frequency_cm-1": 291, "optical_frequencies_at_gamma_cm-1": [81, 81, 86, 96, 96, 96, 98, 107, 107, 139, 140, 140, 140, 150, 151, 151, 164, 173, 173, 190, 190, 192, 198, 224, 226, 227, 231, 231, 236, 237, 238, 238, 256, 256, 262, 276, 282, 282, 291], "frequencies_at_zone_boundary_cm-1": {"L": [49, 51, 69, 70, 86, 87, 88, 98, 108, 114, 118, 122, 128, 134, 139, 146, 150, 150, 154, 154, 167, 168, 175, 188, 193, 207, 211, 224, 224, 230, 230, 233, 248, 248, 251, 254, 259, 261, 266, 268, 276, 289], "X": [57, 64, 65, 73, 90, 98, 101, 103, 115, 120, 120, 121, 122, 136, 137, 141, 144, 145, 150, 152, 163, 167, 174, 183, 197, 198, 214, 221, 226, 229, 232, 245, 246, 250, 253, 255, 257, 264, 265, 267, 271, 278]}, "dispersion_cm-1": {"(ζ, 0, 0)": {"ζ = 0": [0, 0, 0, 81, 81, 86, 96, 96, 96, 98, 107, 107, 139, 140, 140, 140, 150, 151, 151, 164, 173, 173, 190, 190, 192, 198, 224, 226, 227, 231, 231, 236, 237, 238, 238, 256, 256, 262, 276, 282, 282, 291], "ζ = 1/2*": [35, 38, 67, 80, 82, 85, 89, 99, 102, 105, 108, 113, 135, 140, 143, 146, 150, 151, 153, 162, 164, 166, 177, 185, 196, 204, 214, 225, 226, 228, 232, 237, 241, 242, 248, 255, 260, 263, 271, 276, 278, 285], "ζ = 1": [57, 64, 65, 73, 90, 98, 101, 103, 115, 120, 120, 121, 122, 136, 137, 141, 144, 145, 150, 152, 163, 167, 174, 183, 197, 198, 214, 221, 226, 229, 232, 245, 246, 250, 253, 255, 257, 264, 265, 267, 271, 278]}, "(ζ, ζ, 0)": {"ζ = 0": [0, 0, 0, 81, 81, 86, 96, 96, 96, 98, 107, 107, 139, 140, 140, 140, 150, 151, 151, 164, 173, 173, 190, 190, 192, 198, 224, 226, 227, 231, 231, 236, 237, 238, 238, 256, 256, 262, 276, 282, 282, 291], "ζ = 1/2*": [48, 54, 74, 76, 86, 88, 90, 100, 100, 105, 107, 126, 132, 140, 143, 146, 147, 150, 154, 155, 160, 168, 177, 188, 192, 205, 211, 225, 226, 229, 231, 233, 245, 248, 251, 252, 258, 266, 266, 271, 278, 282], "ζ = 1": [59, 59, 75, 75, 96, 97, 99, 99, 113, 113, 114, 118, 119, 122, 146, 146, 146, 147, 149, 156, 164, 164, 182, 192, 192, 195, 214, 226, 227, 227, 232, 245, 245, 249, 253, 255, 255, 267, 267, 269, 269, 270]}, "(ζ, ζ, ζ)": {"ζ = 0": [0, 0, 0, 81, 81, 86, 96, 96, 96, 98, 107, 107, 139, 140, 140, 140, 150, 151, 151, 164, 173, 173, 190, 190, 192, 198, 224, 226, 227, 231, 231, 236, 237, 238, 238, 256, 256, 262, 276, 282, 282, 291], "ζ = 1/4*": [30, 30, 61, 79, 79, 88, 91, 93, 93, 106, 111, 113, 138, 140, 144, 146, 147, 151, 152, 159, 169, 170, 181, 189, 193, 203, 217, 225, 225, 230, 230, 235, 241, 241, 246, 256, 258, 265, 273, 275, 278, 289], "ζ = 1/2": [49, 51, 69, 70, 86, 87, 88, 98, 108, 114, 118, 122, 128, 134, 139, 146, 150, 150, 154, 154, 167, 168, 175, 188, 193, 207, 211, 224, 224, 230, 230, 233, 248, 248, 251, 254, 259, 261, 266, 268, 276, 289]}}, "density_of_states": {"bin_width_cm-1": 20, "percent_of_modes": [0, 1, 3, 5, 10, 7, 7, 14, 6, 6, 5, 12, 12, 10, 2]}, "mean_frequency_cm-1": 173, "mean_frequency_by_element_cm-1": {"Ni": 144, "In": 131, "Cr": 217, "Se": 160}, "debye_temperature_of_the_mean_frequency_K": 333, "widest_gap_cm-1": 0, "zero_point_energy_meV_per_atom": 32.3, "vibrational_free_energy_meV_per_atom": {"50 K": 32, "100 K": 28, "200 K": 10, "298 K": -19, "600 K": -150, "1000 K": -383}, "vibrational_entropy_J_per_K_mol_atoms": {"50 K": 3.1, "100 K": 10.6, "200 K": 23.6, "298 K": 32.6, "600 K": 49.5, "1000 K": 62.1}, "isochoric_heat_capacity_J_per_K_mol_atoms": {"50 K": 6.6, "100 K": 15.2, "200 K": 21.6, "298 K": 23.4, "600 K": 24.5, "1000 K": 24.8}, "isochoric_specific_heat_at_298_K_J_per_g_K": 0.323, "mean_on_site_force_constant_N_per_m": {"Ni": 80, "In": 148, "Cr": 158, "Se": 137}, "rms_displacement_along_one_axis_at_298_K_Å": {"Ni": 0.102, "In": 0.091, "Cr": 0.085, "Se": 0.086}, "rms_displacement_along_one_axis_at_0_K_Å": {"Ni": 0.048, "In": 0.038, "Cr": 0.043, "Se": 0.04}}, "ground_state": {"method": "r²SCAN", "program": "dft", "energy_above_hull_meV_per_atom": 0, "magnetic_order": "antiferromagnetic"}, "notes_on_the_results": {"notes": ["No Born charges could be had, so the LO–TO splitting is left out near Γ, and the top of each band of modes may be too low. So may the highest frequency, and any gap between the bands may be too wide or not be real.", "The zone's boundary is listed only where a wave doubles the cell. The softest mode there has 63% of its kinetic energy on Se, 21% on Cr and 11% on In, and moves the atoms mostly across the wavevector.", "The spectrum has no gap wider than 6 cm⁻¹.", "The forces are those of its calculated antiferromagnetic order at 0 K.", "The remaining notes are on the crystal's structure and ground state.", "In its magnetic order, a distortion strains the crystal by up to 1.8% and shifts atoms by up to 0.07 Å, which is averaged out in the structure that is given."]}, "run_times": {"this_property": ["r²SCAN single point, 60 runs (spin-polarised): from 63 s (28 atoms, 108 k-points) to 6.2 min (56 atoms, 54 k-points) on 16 vCPUs (AMD EPYC), summing to 4.0 h.", "PBEsol+U single point, 7 runs (28 atoms, spin-polarised): from 28 s (3×3×3 k-mesh) to 80 s (64 k-points) on 4 vCPUs (AMD EPYC), summing to 6.2 min.", "PBEsol+U search for the lowest filling of the orbitals (28 atoms, 4 k-points, spin-polarised, light settings): 67 s on 16 vCPUs (AMD EPYC).", "PBEsol+U relaxation (28 atoms, 36 k-points, spin-polarised, 5 steps): 36 s on 16 vCPUs (AMD EPYC).", "PBEsol+U single point with band energies, 3 runs (28 atoms, 64 k-points, spin-polarised): from 39 s (bands at 9 k-points) to 96 s (bands at 64 k-points) on 16 vCPUs (AMD EPYC), summing to 3.2 min.", "PBEsol+U DFPT permittivity and Born charges with their ground state (28 atoms, 64 k-points, 240-point k-mesh for the field's response in a reduced basis, spin-polarised): 30 min on 32 vCPUs (Intel Xeon).", "PBEsol+U DFPT permittivity and Born charges with their ground state, out of memory (28 atoms, 256 k-points, spin-polarised): 71 s on 32 vCPUs (Intel Xeon).", "phonopy, phonon spectrum and thermal properties from given force constants (14 atoms): 2 s on 4 vCPUs (AMD EPYC).", "phonopy, phonon density of states from given force constants (14 atoms): 1 s on 4 vCPUs (AMD EPYC).", "phonopy, phonon dispersion from given force constants (14 atoms): 2 s on 4 vCPUs (AMD EPYC).", "Together these used 83 vCPU-hours."]}}